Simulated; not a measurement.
{"material": "amorphous SiO₂/largely crystalline HfO₂ with an oxide layer of 50% Po and 50% Y, at 3.6×10¹⁴ cations/cm²", "family": "thinner and thicker dipole layers between amorphous silica and largely crystalline hafnia", "design": {"dopant": "Y", "codopant": "Po", "share": 50, "cations": 4}, "added_cations_1e14_per_cm2": {"Po": 1.81, "Y": 1.81}, "method": "Learned potentials made this structure. NEP89 quenched the two films, and PET-MAD relaxed them, and then, with every mass set to 25 u, melted the middle of the stack at 5000 K, held it at 3200 K for 4.5 ps, cooled it to 1400 K in 9 ps and then to 100 K, and relaxed it. r²SCAN at 500 eV (PAW, Γ point, dipole correction) then relaxed it for up to 12 steps, towards 0.12 eV/Å. Atoms tagged 0 stayed where the potentials put them, and those tagged 2 moved as one body. The undoped stacks' and crystalline oxides' values were calculated beforehand in the DFT code, with the same PAW files. A threshold shift is the vacuum step of a blank, which is the same stack with a layer of HfO₂, less this stack's. The blank's layer has as many cations as this one. What HSE06 adds to the blank is taken from a blank with eight. No cell was tested for whether bonds still join the silica to the hafnia.", "check_against_measurements": "At this dose the method failed its check. With La, Al and Y, mean shifts from the blank were 0.165 V off, where predicting no shift gives 0.166, though the three came out in the measured order. From the stack with no layer, which wasn't the check's zero, they were 0.05 V off. The measured values were interpolated or scaled from other doses, and the other elements and quantities are unchecked at this one. No measured shift was compared for Po. Measured with Y alone, in other stacks: −0.14 V for 0.1 nm of its oxide, and −0.22 V for 0.7 nm (Zheng et al., IEEE Transactions on Electron Devices, 2022).", "limits": "There is no silicon channel, gate metal or fixed charge, and the layer was put at the interface by hand. The potentials have no explicit long-range electrostatics. PET-MAD's energies favour large dipoles more than r²SCAN's do, so it probably exaggerates differences between layers. The slab's free faces can set its gap. The melt's height is fixed by an assumed volume for each oxide, which the added thickness mostly repeats.", "note": "This is one small glass. Its step scatters from glass to glass by 0.6 to 1.2 V, depending on the layer, so only the mean of many is a prediction. A state's shares are as the DFT code divides it among the atoms, and another division would give other shares.", "zero_of_the_shifts": "The blank only adds HfO₂ to HfO₂, which should shift nothing, yet its vacuum step lies 0.21 ± 0.05 V from that of the stack with no layer, for an unknown cause. So the zero of these shifts is unsure by about that much, and those from the blank were mostly more negative than the measured ones.", "threshold_shift_of_all_cells_V": {"mean": -0.517, "standard_error": 0.073, "cells": 127, "mean_from_the_stack_with_no_layer": -0.297}, "r2SCAN": {"vacuum_step_hafnia_less_silica_eV": -0.546, "slab_gap_eV": 1.997, "highest_filled_state_shares": {"O": 0.95, "Si": 0.0, "Hf": 0.05, "Y": 0.0, "Po": 0.0}, "lowest_empty_state_shares": {"O": 0.41, "Si": 0.02, "Hf": 0.01, "Y": 0.01, "Po": 0.55}, "threshold_shift_V": -0.901, "largest_force_left_eV_per_angstrom": 0.404, "dopants": {"Po": {"effective_coordination_number": 2.82, "oxygen_bond_angstrom": 2.009, "share_of_its_oxygens_on_Si": 0.17, "share_of_its_oxygens_on_Hf": 0.67}, "Y": {"effective_coordination_number": 4.88, "oxygen_bond_angstrom": 2.24, "share_of_its_oxygens_on_Si": 0.67, "share_of_its_oxygens_on_Hf": 0.33}}, "Si_O_Si_bridges": 44, "oxygens_on_one_Si": 8, "O_O_bonds": 0}, "structure_from_the_learned_potentials": {"cell_angstrom": [10.5, 10.5, 28.0], "elements": "O Si O O O O Si O O O Si O O Si O O Si Si Si O O Si O O O Si Si O Si O O O Si O O Si Si O O Si O Si O Si O O O O Si Si O O Si O O Si O O Si O O O O O O O Si O O O Si O O O Hf O O O O O Hf O O Hf O O Hf O O O Hf O O O Hf O O O Hf O Hf O O O O O O O O O O O Hf O O Hf Hf Hf O O Hf O O Hf Hf Hf Hf Hf Hf Hf O O O Hf Hf Hf O O O O O O Hf O O O O O O O Y O Po Y Po", "tags": "01001000101100110111010010110011010010011000100000010010000101110110111111221222111211221221211221211122211212222211212222212122211111112111121211111111111", "positions_angstrom": [[7.891, 5.193, 6.4], [9.342, 1.758, 10.459], [6.822, 0.282, 8.129], [1.609, 0.13, 8.08], [1.895, 1.489, 10.367], [0.536, 1.276, 5.958], [8.693, 3.921, 7.064], [8.406, 7.182, 8.101], [2.405, 8.895, 14.924], [0.491, 7.145, 7.993], [8.949, 4.576, 10.178], [7.827, 1.768, 9.93], [2.058, 3.404, 5.45], [9.74, 7.282, 9.039], [9.691, 6.029, 10.16], [7.001, 8.785, 9.914], [4.563, 2.6, 8.338], [2.128, 7.866, 16.151], [3.372, 5.07, 11.609], [7.427, 4.461, 10.713], [5.439, 8.671, 7.833], [9.601, 9.349, 11.532], [3.94, 5.146, 5.311], [1.858, 6.798, 5.72], [3.006, 5.49, 10.092], [4.308, 0.776, 6.009], [6.208, 5.494, 10.837], [3.02, 6.566, 15.83], [6.03, 9.64, 8.983], [7.02, 7.79, 5.927], [3.007, 9.242, 12.108], [5.378, 8.619, 11.953], [7.302, 1.797, 8.395], [9.826, 8.597, 10.056], [4.41, 7.724, 5.565], [0.564, 7.515, 6.397], [6.893, 8.293, 11.457], [9.622, 7.086, 5.769], [4.414, 2.258, 5.261], [3.184, 2.14, 11.132], [9.614, 0.525, 11.453], [1.221, 1.483, 8.882], [6.127, 2.892, 8.436], [3.434, 6.524, 6.047], [4.988, 4.921, 11.748], [3.928, 3.719, 7.384], [5.436, 10.142, 5.652], [4.317, 1.161, 7.601], [8.194, 6.815, 6.52], [3.628, 3.622, 5.795], [8.135, 2.38, 7.111], [2.781, 5.912, 12.832], [0.884, 2.815, 6.379], [3.536, 6.479, 7.657], [10.14, 1.455, 9.095], [1.424, 10.497, 6.458], [8.848, 4.271, 8.624], [2.868, 0.084, 5.722], [5.616, 8.594, 6.216], [9.709, 3.308, 10.945], [0.703, 9.109, 6.139], [6.989, 6.705, 11.554], [2.611, 3.589, 11.884], [4.826, 10.208, 9.963], [10.112, 3.799, 6.29], [4.044, 2.68, 9.87], [3.96, 6.49, 9.203], [1.507, 2.741, 7.895], [5.502, 5.966, 9.437], [8.132, 8.993, 12.166], [4.105, 9.119, 10.977], [3.761, 7.915, 9.927], [2.816, 3.773, 15.245], [7.518, 4.871, 15.587], [10.078, 0.647, 21.21], [8.331, 10.031, 20.923], [10.215, 0.866, 19.079], [6.579, 9.709, 22.735], [8.33, 7.308, 20.731], [8.326, 2.058, 20.723], [8.349, 5.072, 18.469], [4.781, 3.227, 16.89], [5.699, 6.926, 14.304], [4.828, 8.562, 22.312], [10.083, 5.887, 19.191], [0.088, 8.64, 18.641], [1.327, 8.563, 22.316], [1.327, 4.785, 20.925], [2.49, 8.553, 17.613], [4.828, 10.032, 20.92], [8.327, 3.309, 22.309], [3.042, 0.584, 19.065], [8.329, 4.783, 20.923], [0.617, 7.289, 16.472], [9.354, 8.537, 16.985], [3.079, 2.016, 22.679], [3.083, 7.268, 22.688], [8.209, 9.996, 17.773], [6.578, 5.896, 21.214], [3.191, 3.397, 18.73], [1.249, 10.349, 18.085], [0.234, 9.951, 16.265], [4.826, 4.784, 20.924], [6.575, 7.268, 22.683], [6.577, 2.017, 22.677], [8.45, 6.68, 17.276], [1.432, 1.71, 17.27], [4.824, 7.309, 20.728], [3.182, 6.249, 18.933], [4.826, 2.058, 20.723], [10.074, 2.015, 22.682], [1.327, 10.033, 20.922], [3.078, 0.647, 21.208], [1.325, 7.311, 20.733], [5.772, 2.415, 14.39], [8.305, 1.603, 18.423], [8.329, 8.561, 22.314], [3.387, 4.742, 17.052], [3.077, 9.709, 22.736], [1.324, 2.06, 20.726], [4.826, 3.309, 22.309], [10.08, 9.708, 22.739], [10.075, 7.266, 22.691], [1.182, 6.868, 18.54], [10.077, 5.899, 21.217], [1.126, 3.014, 18.649], [1.326, 3.311, 22.311], [6.58, 0.646, 21.208], [3.077, 5.899, 21.216], [6.604, 10.064, 16.433], [5.795, 8.396, 17.316], [5.491, 9.992, 14.543], [6.431, 1.017, 19.064], [6.616, 3.215, 16.073], [6.727, 6.74, 15.87], [4.556, 1.829, 18.484], [6.577, 4.457, 22.737], [6.603, 6.01, 19.17], [7.634, 1.495, 16.418], [7.18, 3.43, 18.083], [5.18, 5.842, 17.05], [10.077, 4.456, 22.739], [5.041, 7.114, 18.596], [3.076, 4.457, 22.739], [1.084, 1.985, 13.823], [4.871, 0.682, 16.775], [0.128, 9.041, 12.703], [1.41, 4.849, 17.65], [3.913, 1.37, 12.3], [9.615, 3.367, 18.433], [0.906, 10.29, 14.154], [7.795, 8.577, 15.576], [4.301, 1.11, 14.544], [3.897, 7.75, 13.665], [1.426, 3.93, 13.878]]}, "structure_after_r2SCAN": {"cell_angstrom": [10.5, 10.5, 28.0], "elements": "O Si O O O O Si O O O Si O O Si O O Si Si Si O O Si O O O Si Si O Si O O O Si O O Si Si O O Si O Si O Si O O O O Si Si O O Si O O Si O O Si O O O O O O O Si O O O Si O O O Hf O O O O O Hf O O Hf O O Hf O O O Hf O O O Hf O O O Hf O Hf O O O O O O O O O O O Hf O O Hf Hf Hf O O Hf O O Hf Hf Hf Hf Hf Hf Hf O O O Hf Hf Hf O O O O O O Hf O O O O O O O Y O Po Y Po", "tags": "01001000101100110111010010110011010010011000100000010010000101110110111111221222111211221221211221211122211212222211212222212122211111112111121211111111111", "positions_angstrom": [[7.891, 5.193, 6.4], [9.348, 1.762, 10.454], [6.822, 0.282, 8.129], [1.609, 0.13, 8.08], [1.887, 1.478, 10.36], [0.536, 1.276, 5.958], [8.693, 3.921, 7.064], [8.406, 7.182, 8.101], [2.95, 9.029, 14.646], [0.491, 7.145, 7.993], [8.959, 4.572, 10.179], [7.832, 1.77, 9.928], [2.058, 3.404, 5.45], [9.74, 7.282, 9.039], [9.695, 6.029, 10.156], [7.018, 8.833, 9.919], [4.563, 2.6, 8.338], [2.479, 8.073, 15.864], [3.344, 5.04, 11.519], [7.437, 4.466, 10.734], [5.439, 8.671, 7.833], [9.636, 9.347, 11.52], [3.94, 5.146, 5.311], [1.858, 6.798, 5.72], [3.017, 5.433, 9.996], [4.308, 0.776, 6.009], [6.229, 5.514, 10.802], [3.28, 6.697, 15.522], [6.03, 9.64, 8.983], [7.02, 7.79, 5.927], [2.954, 9.216, 11.982], [5.401, 8.704, 11.949], [7.302, 1.797, 8.395], [9.824, 8.603, 10.029], [4.41, 7.724, 5.565], [0.564, 7.515, 6.397], [6.914, 8.339, 11.459], [9.622, 7.086, 5.769], [4.414, 2.258, 5.261], [3.185, 2.12, 11.104], [9.657, 0.52, 11.427], [1.221, 1.483, 8.882], [6.127, 2.892, 8.436], [3.434, 6.524, 6.047], [4.966, 5.07, 11.745], [3.928, 3.719, 7.384], [5.436, 10.142, 5.652], [4.317, 1.161, 7.601], [8.194, 6.815, 6.52], [3.628, 3.622, 5.795], [8.135, 2.38, 7.111], [2.679, 5.871, 12.713], [0.884, 2.815, 6.379], [3.536, 6.479, 7.657], [10.138, 1.47, 9.08], [1.424, 10.497, 6.458], [8.848, 4.271, 8.624], [2.868, 0.084, 5.722], [5.616, 8.594, 6.216], [9.717, 3.308, 10.941], [0.703, 9.109, 6.139], [6.997, 6.752, 11.467], [2.676, 3.562, 11.817], [4.8, 10.207, 9.918], [10.112, 3.799, 6.29], [4.065, 2.659, 9.864], [4.005, 6.442, 9.174], [1.507, 2.741, 7.895], [5.538, 5.89, 9.368], [8.173, 9.0, 12.153], [4.126, 9.118, 10.94], [3.869, 7.835, 9.964], [3.136, 3.897, 14.956], [7.934, 5.188, 15.845], [10.343, 0.811, 20.834], [8.596, 10.195, 20.548], [10.548, 1.142, 18.698], [6.844, 9.873, 22.359], [8.594, 7.472, 20.355], [8.591, 2.222, 20.348], [8.59, 5.321, 17.96], [4.997, 3.374, 16.622], [6.048, 7.025, 14.092], [5.092, 8.726, 21.936], [10.325, 6.047, 18.805], [0.407, 8.89, 18.221], [1.592, 8.728, 21.94], [1.592, 4.949, 20.55], [2.875, 8.692, 17.332], [5.092, 10.196, 20.545], [8.592, 3.473, 21.934], [3.328, 0.758, 18.708], [8.593, 4.947, 20.548], [0.954, 7.504, 16.098], [9.743, 8.854, 16.509], [3.344, 2.18, 22.304], [3.347, 7.432, 22.312], [8.663, 10.351, 17.318], [6.843, 6.06, 20.839], [3.401, 3.574, 18.459], [1.584, 10.576, 17.691], [0.78, 10.13, 15.82], [5.09, 4.948, 20.549], [6.839, 7.432, 22.307], [6.842, 2.181, 22.302], [8.812, 7.131, 16.996], [1.752, 1.956, 16.908], [5.089, 7.473, 20.352], [3.412, 6.387, 18.588], [5.09, 2.222, 20.348], [10.339, 2.179, 22.307], [1.592, 10.197, 20.547], [3.342, 0.811, 20.833], [1.589, 7.475, 20.358], [5.973, 2.914, 14.144], [8.591, 1.855, 18.114], [8.594, 8.725, 21.938], [3.63, 4.901, 16.81], [3.341, 9.874, 22.36], [1.589, 2.224, 20.35], [5.091, 3.473, 21.934], [10.344, 9.872, 22.363], [10.34, 7.43, 22.316], [1.403, 7.05, 18.189], [10.342, 6.063, 20.842], [1.339, 3.192, 18.314], [1.591, 3.475, 21.936], [6.844, 0.81, 20.832], [3.341, 6.063, 20.841], [6.934, 10.369, 16.174], [6.104, 8.605, 16.983], [6.116, 10.565, 14.251], [6.712, 1.097, 18.667], [6.845, 3.534, 15.896], [7.046, 7.117, 15.707], [4.831, 2.034, 18.207], [6.842, 4.621, 22.362], [6.875, 6.268, 18.769], [7.838, 1.832, 16.102], [7.332, 3.616, 17.926], [5.409, 6.038, 16.741], [10.342, 4.62, 22.364], [5.248, 7.329, 18.25], [3.34, 4.621, 22.364], [1.276, 2.062, 13.691], [5.097, 0.838, 16.515], [0.199, 9.015, 12.632], [1.637, 5.016, 17.255], [3.827, 1.263, 12.258], [9.832, 3.582, 17.925], [1.539, 10.334, 13.571], [8.06, 8.88, 15.245], [4.688, 1.428, 14.434], [4.08, 7.446, 13.522], [1.533, 3.971, 13.881]]}, "run_times": ["melt and quench of 2 cells with the learned potential PET-MAD, 64 runs (155 atoms): 2,011 to 4,575 s each on 4 vCPUs (AMD EPYC, Intel Xeon).", "r²SCAN relaxation, 128 runs (155 atoms): 317 to 1,698 s each on 16 vCPUs (AMD EPYC, Intel Xeon).", "HSE06 single point, 4 runs (155 atoms): 602 to 861 s each on 16 vCPUs (AMD EPYC)."]}